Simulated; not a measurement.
{"material": "amorphous SiO₂/largely crystalline HfO₂ with an oxide layer of 75% Li and 25% Sc", "family": "dipole layers between amorphous silica and largely crystalline hafnia", "design": {"dopant": "Li", "codopant": "Sc", "share": 25}, "added_cations_1e14_per_cm2": {"Li": 5.44, "Sc": 1.81}, "method": "Learned potentials made this structure. NEP89 quenched the two films, and PET-MAD relaxed them, and then, with every mass set to 25 u, melted the middle of the stack at 5000 K, held it at 3200 K for 4.5 ps, cooled it to 1400 K in 9 ps and then to 100 K, and relaxed it. r²SCAN at 500 eV (PAW, Γ point, dipole correction) then relaxed it for up to 12 steps, towards 0.12 eV/Å. Atoms tagged 0 stayed where the potentials put them, and those tagged 2 moved as one body. The undoped stacks' and crystalline oxides' values were calculated beforehand in the DFT code, with the same PAW files. A threshold shift is the vacuum step of a blank, which is the same stack with a layer of HfO₂, less this stack's.", "check_against_measurements": "This method missed its check: for six elements, differences between mean shifts were 0.32 V off, where 0.25 was allowed and predicting no change gives 0.44. That supports a large change's direction, and not its size. The other quantities are unchecked. No measured shift was compared for Li. Measured with Sc alone, in other stacks: −0.05 V for a whole film of its oxide, with fixed charge taken out (Adachi et al., ECS Transactions 11(4), 157, 2007).", "limits": "There is no silicon channel, gate metal or fixed charge, and the layer was put at the interface by hand. The potentials have no explicit long-range electrostatics. PET-MAD's energies favour large dipoles more than r²SCAN's do, so it probably exaggerates differences between layers. The slab's free faces can set its gap. The melt's height is fixed by an assumed volume for each oxide, which the added thickness mostly repeats.", "note": "This is one small glass. Its step scatters from glass to glass by 0.6 to 1.2 V, depending on the layer, so only the mean of many is a prediction. A state's shares are as the DFT code divides it among the atoms, and another division would give other shares.", "zero_of_the_shifts": "The blank only adds HfO₂ to HfO₂, which should shift nothing, yet its vacuum step lies 0.26 ± 0.05 V from that of the stack with no layer, for an unknown cause. So the zero of these shifts is unsure by about that much, and those from the blank were mostly more negative than the measured ones.", "threshold_shift_of_all_cells_V": {"mean": -0.676, "standard_error": 0.066, "cells": 127, "mean_from_the_stack_with_no_layer": -0.414}, "r2SCAN": {"vacuum_step_hafnia_less_silica_eV": -0.853, "slab_gap_eV": 4.444, "highest_filled_state_shares": {"O": 0.93, "Si": 0.01, "Hf": 0.02, "Sc": 0.01, "Li": 0.03}, "lowest_empty_state_shares": {"O": 0.39, "Si": 0.0, "Hf": 0.6, "Sc": 0.0, "Li": 0.0}, "threshold_shift_V": -0.163, "largest_force_left_eV_per_angstrom": 0.087, "dopants": {"Li": {"effective_coordination_number": 3.39, "oxygen_bond_angstrom": 2.003, "share_of_its_oxygens_on_Si": 0.53, "share_of_its_oxygens_on_Hf": 0.65}, "Sc": {"effective_coordination_number": 3.69, "oxygen_bond_angstrom": 2.002, "share_of_its_oxygens_on_Si": 0.75, "share_of_its_oxygens_on_Hf": 0.38}}, "Si_O_Si_bridges": 42, "oxygens_on_one_Si": 12, "O_O_bonds": 0}, "structure_from_the_learned_potentials": {"cell_angstrom": [10.5, 10.5, 28.0], "elements": "O Si O O O Si Si Si Si O O Si O O O O Si O O O O O O Si O Si O O O O O Si O O O O Si O O Si O O Si O Si Si O O O Si Si Si Si O Si Si O Si O O O Si Si O O O O O O O O O O Hf O O O Hf Hf Hf O O O Hf O O O O Hf Hf Hf Hf O Hf Hf O O O O O Hf Hf O O O Hf Hf Hf O O O O O O O Hf O O O O O O O Hf O O Hf Hf Hf O O Hf O O O O Hf O O O O O O Hf Sc Li O O O Li O Li Sc O O Li Li Li", "tags": "10011101111111000001100011010111011110101011100001010001110100000111000122221112212121111111212211222121222122221112111221121212211122112211221211111111111111", "positions_angstrom": [[5.111, 9.299, 12.646], [4.524, 10.298, 5.961], [1.972, 4.996, 6.507], [3.11, 0.14, 9.578], [1.819, 5.011, 10.762], [1.68, 2.288, 13.952], [3.104, 3.962, 7.077], [8.737, 5.874, 11.597], [5.72, 8.556, 11.362], [1.131, 8.406, 10.338], [8.3, 6.475, 13.024], [2.2, 7.025, 13.804], [2.923, 0.579, 12.021], [7.195, 2.87, 10.531], [4.598, 0.019, 7.599], [3.506, 0.895, 5.298], [0.924, 6.164, 6.972], [7.426, 4.479, 6.354], [9.435, 8.549, 8.671], [9.829, 4.645, 11.821], [9.551, 9.822, 12.362], [1.912, 10.171, 6.903], [0.801, 6.593, 8.541], [9.848, 1.529, 6.305], [0.993, 6.127, 13.109], [4.947, 2.077, 14.243], [3.828, 8.836, 5.737], [7.513, 0.869, 12.158], [4.62, 3.964, 6.41], [5.605, 2.519, 12.822], [4.347, 4.736, 11.178], [10.468, 7.659, 9.581], [3.237, 8.404, 8.256], [5.204, 1.206, 10.679], [5.902, 5.277, 13.459], [3.53, 6.255, 13.283], [3.561, 1.194, 10.7], [7.57, 10.186, 7.554], [5.601, 2.85, 15.456], [2.565, 8.672, 6.781], [7.316, 8.847, 11.326], [9.697, 3.078, 6.712], [6.384, 1.909, 11.543], [5.346, 7.009, 11.486], [4.818, 5.774, 12.397], [2.15, 1.126, 6.181], [9.974, 0.565, 7.618], [9.91, 5.659, 6.588], [6.497, 2.114, 6.941], [3.158, 4.242, 10.179], [7.138, 0.727, 6.371], [8.318, 10.122, 11.399], [8.919, 4.444, 7.06], [8.658, 4.427, 8.678], [4.135, 9.626, 8.884], [7.334, 4.217, 9.63], [5.196, 8.989, 9.876], [0.914, 4.804, 12.136], [6.092, 4.233, 8.556], [2.239, 8.585, 13.38], [2.488, 2.455, 7.077], [8.942, 10.105, 8.436], [6.124, 3.7, 7.013], [1.508, 7.546, 6.298], [8.492, 1.073, 5.526], [7.442, 5.364, 10.75], [8.686, 0.185, 9.925], [9.518, 6.904, 10.638], [3.309, 4.565, 8.542], [6.03, 0.002, 5.425], [0.724, 1.404, 5.448], [2.997, 2.653, 10.32], [3.62, 2.765, 20.884], [5.37, 3.881, 21.166], [0.123, 5.292, 20.684], [5.364, 5.252, 22.634], [0.308, 9.547, 16.814], [8.84, 3.134, 16.96], [6.969, 5.4, 18.442], [7.123, 1.298, 22.275], [7.121, 0.042, 20.693], [7.48, 2.086, 17.91], [1.869, 0.002, 22.647], [6.408, 1.274, 16.463], [7.118, 8.015, 20.876], [8.918, 7.005, 15.458], [1.82, 9.264, 19.012], [8.415, 1.952, 15.391], [1.735, 8.058, 17.171], [3.674, 10.402, 18.551], [0.233, 5.534, 18.622], [1.637, 2.931, 17.257], [3.608, 5.292, 20.684], [7.22, 6.063, 14.812], [8.874, 3.88, 21.168], [8.867, 5.255, 22.635], [10.232, 1.958, 17.855], [3.306, 3.922, 16.991], [8.876, 0.003, 22.645], [5.371, 0.003, 22.648], [5.368, 9.133, 21.175], [3.679, 5.062, 18.495], [3.617, 0.041, 20.691], [5.281, 9.18, 19.067], [0.123, 2.765, 20.886], [3.614, 6.543, 22.269], [1.871, 3.883, 21.172], [0.231, 0.137, 18.542], [0.122, 0.043, 20.687], [0.116, 8.017, 20.879], [5.374, 2.445, 22.695], [1.863, 7.696, 22.699], [8.832, 4.509, 18.907], [5.441, 4.16, 19.07], [4.884, 1.096, 17.664], [3.622, 1.296, 22.275], [7.488, 4.79, 16.513], [7.444, 7.318, 17.908], [10.324, 7.217, 17.665], [1.873, 2.445, 22.702], [5.368, 7.693, 22.697], [1.829, 7.008, 15.405], [0.086, 4.462, 16.949], [7.115, 6.546, 22.264], [0.833, 0.948, 13.686], [7.113, 5.291, 20.68], [5.647, 8.218, 17.274], [8.868, 9.133, 21.171], [0.122, 1.294, 22.275], [6.119, 7.608, 15.324], [5.084, 6.357, 17.841], [8.846, 8.572, 16.798], [7.124, 2.766, 20.881], [8.864, 7.695, 22.696], [6.977, 9.78, 16.888], [2.124, 1.171, 18.119], [1.866, 9.133, 21.172], [3.616, 8.016, 20.885], [8.744, 9.554, 14.97], [1.748, 4.06, 19.069], [1.867, 5.253, 22.646], [8.872, 2.446, 22.702], [9.023, 9.588, 18.828], [0.116, 6.547, 22.269], [9.381, 0.616, 14.088], [9.215, 8.089, 13.739], [3.623, 8.958, 16.995], [1.153, 2.807, 15.362], [5.289, 0.485, 14.631], [7.367, 0.162, 18.866], [3.307, 1.967, 14.151], [2.403, 7.252, 9.613], [3.548, 10.093, 13.534], [2.155, 6.484, 18.346], [1.486, 3.468, 12.842], [1.056, 9.532, 11.869], [6.395, 9.334, 14.342], [0.042, 6.002, 15.654]]}, "structure_after_r2SCAN": {"cell_angstrom": [10.5, 10.5, 28.0], "elements": "O Si O O O Si Si Si Si O O Si O O O O Si O O O O O O Si O Si O O O O O Si O O O O Si O O Si O O Si O Si Si O O O Si Si Si Si O Si Si O Si O O O Si Si O O O O O O O O O O Hf O O O Hf Hf Hf O O O Hf O O O O Hf Hf Hf Hf O Hf Hf O O O O O Hf Hf O O O Hf Hf Hf O O O O O O O Hf O O O O O O O Hf O O Hf Hf Hf O O Hf O O O O Hf O O O O O O Hf Sc Li O O O Li O Li Sc O O Li Li Li", "tags": "10011101111111000001100011010111011110101011100001010001110100000111000122221112212121111111212211222121222122221112111221121212211122112211221211111111111111", "positions_angstrom": [[5.158, 9.351, 12.582], [4.524, 10.298, 5.961], [1.972, 4.996, 6.507], [3.098, 0.122, 9.584], [1.831, 5.064, 10.697], [1.696, 2.351, 13.849], [3.104, 3.962, 7.077], [8.752, 5.875, 11.546], [5.749, 8.576, 11.316], [1.14, 8.416, 10.324], [8.338, 6.536, 12.943], [2.225, 7.086, 13.687], [3.029, 0.665, 12.021], [7.255, 2.854, 10.484], [4.598, 0.019, 7.599], [3.506, 0.895, 5.298], [0.924, 6.164, 6.972], [7.426, 4.479, 6.354], [9.435, 8.549, 8.671], [9.838, 4.646, 11.781], [9.587, 9.878, 12.288], [1.912, 10.171, 6.903], [0.801, 6.593, 8.541], [9.848, 1.529, 6.305], [1.011, 6.173, 13.023], [4.945, 2.192, 14.135], [3.828, 8.836, 5.737], [7.481, 0.865, 12.118], [4.62, 3.964, 6.41], [5.572, 2.578, 12.682], [4.356, 4.749, 11.151], [10.484, 7.669, 9.562], [3.237, 8.404, 8.256], [5.231, 1.238, 10.546], [5.945, 5.353, 13.386], [3.546, 6.271, 13.23], [3.591, 1.222, 10.649], [7.57, 10.186, 7.554], [5.654, 3.006, 15.287], [2.565, 8.672, 6.781], [7.354, 8.84, 11.293], [9.697, 3.078, 6.712], [6.385, 1.916, 11.461], [5.326, 7.041, 11.403], [4.835, 5.811, 12.339], [2.15, 1.126, 6.181], [9.974, 0.565, 7.618], [9.91, 5.659, 6.588], [6.497, 2.114, 6.941], [3.165, 4.256, 10.163], [7.138, 0.727, 6.371], [8.322, 10.139, 11.364], [8.919, 4.444, 7.06], [8.658, 4.427, 8.678], [4.135, 9.626, 8.884], [7.338, 4.217, 9.615], [5.246, 9.023, 9.831], [0.926, 4.844, 12.063], [6.092, 4.233, 8.556], [2.298, 8.63, 13.222], [2.488, 2.455, 7.077], [8.942, 10.105, 8.436], [6.124, 3.7, 7.013], [1.508, 7.546, 6.298], [8.492, 1.073, 5.526], [7.434, 5.361, 10.739], [8.672, 0.219, 9.899], [9.527, 6.881, 10.575], [3.309, 4.565, 8.542], [6.03, 0.002, 5.425], [0.724, 1.404, 5.448], [2.995, 2.666, 10.273], [3.677, 3.017, 20.67], [5.427, 4.134, 20.951], [0.18, 5.544, 20.469], [5.421, 5.505, 22.42], [0.343, 9.764, 16.601], [8.92, 3.322, 16.763], [7.022, 5.606, 18.255], [7.18, 1.551, 22.06], [7.178, 0.294, 20.478], [7.564, 2.294, 17.732], [1.926, 0.255, 22.432], [6.48, 1.466, 16.313], [7.175, 8.268, 20.661], [8.953, 7.187, 15.316], [1.876, 9.488, 18.8], [8.474, 2.116, 15.216], [1.775, 8.275, 16.992], [3.73, 10.628, 18.338], [0.291, 5.747, 18.414], [1.694, 3.147, 17.055], [3.666, 5.545, 20.469], [7.245, 6.228, 14.698], [8.931, 4.133, 20.954], [8.924, 5.507, 22.421], [10.296, 2.188, 17.705], [3.338, 4.156, 16.746], [8.933, 0.255, 22.43], [5.428, 0.256, 22.434], [5.425, 9.386, 20.961], [3.734, 5.279, 18.263], [3.674, 0.293, 20.477], [5.301, 9.374, 18.854], [0.18, 3.018, 20.672], [3.671, 6.796, 22.054], [1.928, 4.135, 20.957], [0.289, 0.357, 18.333], [0.179, 0.295, 20.473], [0.174, 8.269, 20.664], [5.431, 2.698, 22.48], [1.92, 7.948, 22.484], [8.897, 4.728, 18.715], [5.485, 4.384, 18.861], [4.972, 1.335, 17.537], [3.679, 1.548, 22.06], [7.55, 4.961, 16.35], [7.475, 7.521, 17.728], [10.375, 7.438, 17.496], [1.93, 2.697, 22.488], [5.425, 7.945, 22.482], [1.85, 7.14, 15.277], [0.144, 4.683, 16.743], [7.172, 6.798, 22.05], [0.9, 0.983, 13.578], [7.17, 5.544, 20.465], [5.672, 8.42, 17.074], [8.926, 9.386, 20.957], [0.18, 1.546, 22.061], [6.168, 7.809, 15.138], [5.133, 6.552, 17.597], [8.876, 8.761, 16.647], [7.182, 3.019, 20.667], [8.921, 7.948, 22.481], [7.012, 9.982, 16.746], [2.179, 1.381, 17.883], [1.923, 9.386, 20.958], [3.673, 8.268, 20.67], [8.689, 9.718, 14.812], [1.809, 4.276, 18.852], [1.924, 5.506, 22.431], [8.929, 2.698, 22.487], [9.083, 9.805, 18.636], [0.174, 6.8, 22.054], [9.429, 0.749, 13.971], [9.211, 8.225, 13.611], [3.656, 9.2, 16.746], [1.065, 2.909, 15.203], [5.312, 0.613, 14.526], [7.43, 0.368, 18.662], [3.309, 2.099, 14.124], [2.415, 7.252, 9.654], [3.607, 10.126, 13.513], [2.214, 6.71, 18.153], [1.535, 3.504, 12.713], [1.094, 9.598, 11.822], [6.51, 9.531, 14.194], [0.071, 6.195, 15.469]]}, "run_times": ["melt and quench of 2 cells with the learned potential PET-MAD, 64 runs (158 atoms): 2,094 to 6,253 s each on 4 vCPUs (AMD EPYC, Intel Xeon).", "r²SCAN relaxation, 127 runs (158 atoms): 86 to 1,004 s each on 16 vCPUs (AMD EPYC, Intel Xeon).", "HSE06 single point, 4 runs (158 atoms): 359 to 595 s each on 16 vCPUs (AMD EPYC, Intel Xeon)."]}